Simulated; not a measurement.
{"formula": "BaPdSb2", "space_group": "Cmcm", "property": "surface energy and work function", "of": {"face": "(0 1 0)", "termination": "Sb, with Ba at 1.19 Å beneath it as cut"}, "method": {"name": "r²SCAN+rVV10 on a slab", "program": "dft", "known_error": "In our r²SCAN tests, work functions were 0.2 eV too low on average and up to 0.7 (37 faces of 16 crystals), and five elements' mean surface energies within 21% of measurement; compounds' are untested."}, "notes": ["The surface stress is rough: in our test on one face of a metal, it went from 0.8 to 1.9 N/m with the mesh and the thickness.", "The cut breaks 16.6 Ba–Sb (3.71 Å) and 8.3 Sb–Sb (2.93 Å) bonds per nm², for the two new faces together.", "The slab is bare and stoichiometric. A learned potential (PET-OMat) chose its cut and starting positions, from which r²SCAN+rVV10 relaxed it. A reconstruction may have been missed, and no other thickness was tried.", "The values leave out spin–orbit coupling."], "structure": {"cell": {"a": 4.911, "b": 18.561, "c": 4.913}, "sites": [["Ba", "4c", 0, 0.1069, 0.25], ["Pd", "4c", 0, 0.3132, 0.25], ["Sb", "4c", 0, 0.4572, 0.25], ["Sb", "4c", 0, 0.7495, 0.25]], "relaxed_in": "r²SCAN+rVV10", "starting_structure": "a calculated one from the Materials Project", "slab": {"atoms": 16, "thickness_A": 18.6, "surface_cell": {"a": 4.91, "b": 4.91, "gamma": 90.0}}}, "values": {"surface_energy_J_per_m2": 0.92, "work_function_eV": 4.62, "tensile_surface_stress_averaged_over_directions_N_per_m": 0.7, "outer_atoms_move_out_from_slab_middle_A": {"Sb": -0.12}}, "ground_state": {"method": "r²SCAN+rVV10", "program": "dft", "energy_above_hull_meV_per_atom": 0, "magnetic_order": "none"}, "run_times": {"this_property": ["The learned potential PET-OMat, first guess at the structure, which DFT may not use (8 atoms): 7 s on 4 vCPUs (Intel Xeon).", "The learned potential PET-OMat, screening and relaxations of candidate slabs, 3 runs (at most 112 atoms): from 24 s (1 face) to 1.7 min (13 faces) on 16 vCPUs (Intel Xeon), summing to 2.5 min.", "r²SCAN+rVV10 relaxation in a fixed cell, 3 runs (cell with vacuum): from 26 s (16 atoms, 64 k-points, 5 steps) to 74 s (32 atoms, 24 k-points, 4 steps) on 16 vCPUs (AMD EPYC), summing to 2.6 min.", "r²SCAN+rVV10 single point, 6 runs: from 19 s (8 atoms, 847 k-points) to 69 s (32 atoms, 48 k-points, cell with vacuum) on 16 vCPUs (AMD EPYC), summing to 3.9 min.", "Together these used 2.4 vCPU-hours.", "These runs were for 3 cuts of its faces together."]}}